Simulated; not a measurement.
{"formula": "Ca4Zn3FeSi8O24", "space_group": "P1", "property": "refractive index and optical absorption", "method": {"name": "r²SCAN+U by independent particles, moved to HSE06's gap, without excitons, local fields, phonons or spin–orbit coupling", "program": "dft", "known_error": "We have no test on magnets, and in our tests on 54 other crystals with direct gaps over 1.2 eV, it missed the refractive index measured below the gap by 3% on average."}, "notes": ["In a magnet one shift for all transitions is crude, and those within an ion's own shell, which colour many such crystals, are missing.", "The onsets share the error of HSE06's gap. In our tests on 44 magnetic insulators of 3d metals, HSE06 missed the measured gap, mostly an edge of absorption, by 0.7 eV on average, and was usually too wide.", "The remaining notes are on the crystal's structure and ground state.", "In our tests on oxides, the gap in r²SCAN with a U missed measured ones by 0.5 eV on average, and was about as often too wide as too narrow.", "r²SCAN+U can choose the wrong magnetic order, or give one to a crystal that really has none."], "caution": "The crystal's structure or ground state is in some doubt; see the notes after the results.", "values": {"refractive_index_at_long_wavelengths": 1.73, "electronic_permittivity": 3.0, "refractive_index_at_589_nm": 1.75, "refractive_index_at_589_nm_by_polarisation": {"at 35° from a": 1.74, "at 47° from b": 1.75, "at 47° from c": 1.77}, "birefringence_at_long_wavelengths": 0.033, "birefringence_at_589_nm": 0.034, "abbe_number": 59, "onset_of_direct_absorption_at_1_per_μm_eV": 5.94, "onset_above_band_gap_eV": 2.45, "onset_of_direct_absorption_at_10_per_μm_eV": 6.98, "direct_absorption_at_589_nm_per_μm": 0, "efficiency_of_an_ideal_solar_cell_0.5_μm_thick_by_direct_absorption_percent": 0.0}, "structure": {"cell": {"a": 5.259, "b": 6.633, "c": 13.322, "alpha": 90.73, "beta": 101.26, "gamma": 101.46}, "sites": [["Ca", "1a", 0, 0, 0], ["Ca", "1a", 0.2006, 0.3996, 0.7031], ["Ca", "1a", 0.4941, 0.9955, 0.5009], ["Ca", "1a", 0.7018, 0.3973, 0.2007], ["Zn", "1a", 0.3048, 0.6044, 0.3038], ["Zn", "1a", 0.3976, 0.7935, 0.8988], ["Zn", "1a", 0.8031, 0.6051, 0.805], ["Fe", "1a", 0.8966, 0.7908, 0.3976], ["Si", "1a", 0.0606, 0.5061, 0.0413], ["Si", "1a", 0.1408, 0.8932, 0.6638], ["Si", "1a", 0.2369, 0.0778, 0.253], ["Si", "1a", 0.4682, 0.3206, 0.9486], ["Si", "1a", 0.5563, 0.5037, 0.542], ["Si", "1a", 0.6427, 0.8913, 0.1602], ["Si", "1a", 0.7328, 0.0788, 0.7553], ["Si", "1a", 0.9653, 0.3185, 0.4494], ["O", "1a", 0.0599, 0.6726, 0.9549], ["O", "1a", 0.0819, 0.5867, 0.1563], ["O", "1a", 0.1188, 0.81, 0.5495], ["O", "1a", 0.1417, 0.727, 0.7505], ["O", "1a", 0.2395, 0.9053, 0.3361], ["O", "1a", 0.2685, 0.3285, 0.5182], ["O", "1a", 0.2917, 0.3689, 0.0359], ["O", "1a", 0.3346, 0.0903, 0.9076], ["O", "1a", 0.3678, 0.3087, 0.2941], ["O", "1a", 0.4137, 0.0308, 0.1657], ["O", "1a", 0.428, 0.0693, 0.6876], ["O", "1a", 0.4706, 0.4941, 0.8657], ["O", "1a", 0.5507, 0.6682, 0.455], ["O", "1a", 0.5817, 0.5851, 0.6571], ["O", "1a", 0.6207, 0.8114, 0.0453], ["O", "1a", 0.6402, 0.723, 0.2456], ["O", "1a", 0.7305, 0.9043, 0.8378], ["O", "1a", 0.7727, 0.3306, 0.017], ["O", "1a", 0.7862, 0.3658, 0.5355], ["O", "1a", 0.8362, 0.0867, 0.4092], ["O", "1a", 0.8675, 0.3089, 0.7967], ["O", "1a", 0.9093, 0.0305, 0.6682], ["O", "1a", 0.9312, 0.066, 0.1854], ["O", "1a", 0.9673, 0.4909, 0.3655]], "relaxed_in": "r²SCAN+U (U = 2.5 eV on Fe)", "starting_structure": "a calculated one from the Materials Project"}, "ground_state": {"method": "r²SCAN+U", "program": "dft", "energy_above_hull_meV_per_atom": 8, "magnetic_order": "ferromagnetic", "kind_of_order_is_decided_in_this_method": false}, "notes_on_the_results": {"notes": ["Every transition is moved up by 0.50 eV, which makes the least direct gap 3.52 eV, as in HSE06. The band gap in HSE06 is 3.49 eV, and without phonons nothing is absorbed between the two. The calculated cell is nearly 2 copies of a smaller one, whose bands it folds together, so the least direct gap here may be an indirect gap of that smaller cell.", "The transition across r²SCAN+U's least direct gap, at Γ in this cell's folded zone, is forbidden or nearly so: its Kane energy 2|p|²/m is under 0.01 eV. The first transition at that point whose mean Kane energy is 1 eV or more lies 2.40 eV higher.", "Direct absorption that is under 1 per μm, but can still matter in a thick piece, begins at the least direct gap of 3.52 eV.", "Some polarisation reaches 1 per μm at 5.87 eV, and at 6.17 eV all of them do, a spread of 0.31 eV. The first polarisation lies at 35° from a and the last at 28° from c, 87° apart.", "The remaining notes are on the crystal's structure and ground state.", "The magnetic order is undecided, since the lowest states are too close to rank with confidence."]}, "run_times": {"this_property": ["HSE06 single point with band energies (40 atoms, 24 k-points, bands at 5 k-points, spin-polarised): 2.1 min on 32 vCPUs (AMD EPYC).", "r²SCAN+U single point with independent-particle optics (40 atoms, 96 k-points, 48-point k-mesh for the optics, 265 bands, k·p interpolation between the k-points, spin-polarised): 5.6 min on 16 vCPUs (AMD EPYC).", "r²SCAN+U single point with independent-particle optics (40 atoms, 96 k-points, 1 k-point for the optics, 83 empty bands, spin-polarised): 6.1 min on 16 vCPUs (AMD EPYC).", "Together these used 4.2 vCPU-hours."]}}